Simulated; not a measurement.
{"formula": "Mg3ZnTe4", "space_group": "P-43m", "property": "point defect", "of": {"defect": "Al on Mg's site"}, "method": {"name": "HSE06 supercell at one k-point, with the atoms held where r²SCAN+rVV10 left them after a search in PBEsol, and corrected for its size", "program": "VASP 6.6.1, with our DFT code for the band gap and the permittivities, and pydefect 0.10.1 for the correction", "known_error": "Twenty donors' levels were 0.13 eV from measured ones on average, but the eight deeper than 0.1 eV were 0.3 off and the worst 1.2."}, "notes": ["Only the nearest neighbours are listed, so longer bonds may be left out.", "The remaining notes are on the crystal's structure and ground state.", "The gap in r²SCAN+rVV10 is typically 20 to 30% too narrow, by our tests.", "With spin–orbit coupling a gap in r²SCAN+rVV10 is usually too narrow, so it needn't be nearer the real one than the gap without."], "caution": "Some of these results are doubtful; see the notes after them.", "structure": {"cell": {"a": 6.351}, "sites": [["Mg", "3c", 0, 0.5, 0.5], ["Zn", "1a", 0, 0, 0], ["Te", "4e", 0.242, 0.242, 0.242]], "relaxed_in": "r²SCAN+rVV10", "starting_structure": "a calculated one from the Alexandria database"}, "values": {"host_band_gap_eV": 2.82, "stable_charges": [1, -1], "transition_levels": [{"charges": "+1/-1", "above_valence_band_eV": 2.63, "below_conduction_band_eV": 0.19}]}, "ground_state": {"method": "r²SCAN+rVV10", "program": "our DFT code", "energy_above_hull_meV_per_atom": 15, "magnetic_order": "none"}, "notes_on_the_results": {"notes": ["Charges from +1 to −1 were calculated, in a supercell of 48 atoms whose images lie 11.0 Å apart. There, at one k-point, VASP relaxed nine defect structures with PBEsol, and then, with r²SCAN+rVV10, the best at each charge that the defect held. A relaxation stops, often at its first step in the second functional, once it is predicted to gain under 4 meV more in the first or 8 meV in the second, and that gain is counted. One that runs out of steps may have up to 50 meV left. The size correction (after Kumagai and Oba) uses a static permittivity of 8.0.", "VASP then ran HSE06 on four of the defect's structures and on the perfect cell, with the atoms held. Those are the states that were stable in r²SCAN or might become so, and the hybrid hasn't tested any other charge. The valence-band top is the perfect cell's highest level, moved by r²SCAN's step from its k-point to the true top, and the gap of 2.8 eV is HSE06's by our DFT code. These values leave out spin–orbit coupling, which narrows the ground state's gap by 0.26 eV.", "As the Fermi level rises through the gap, the defect's charge goes from +1 to −1. (+1/−1) lies 2.63 eV above the valence-band top and 0.19 eV below the conduction-band bottom. It takes more than one electron at once (negative U), and there the charge 0 lies 0.14 eV higher by a hydrogen-like estimate.", "Counting from the valence-band top, the study from r²SCAN+rVV10's energies, in the same gap, has (+1/−1) at 2.59 eV.", "At a charge of +1, it has 4 Te at 2.65 Å, where Mg had 4 Te at 2.78 Å. At a charge of −1, it has 3 Te at 2.75 to 2.81 Å and 2 Mg at 2.98 Å, where Mg had 4 Te at 2.78 Å, and lies 1.8 Å off the site.", "HSE06 often makes so wide a gap too narrow, by a few tenths of an eV or, in the widest, by over 2 eV, so levels may lie further from one edge or both than is given, and one just inside the true gap may be missed."]}, "run_times": {"this_property": ["Our DFT code, r²SCAN single point, 2 runs (8 atoms): 4 s (32 k-points) and 30 s (256 k-points) on 4 vCPUs (Intel Xeon).", "Our DFT code, r²SCAN single point with band energies, 3 runs (8 atoms): from 7 s (32 k-points, bands at 4 k-points) to 11 s (32 k-points, bands at 19 k-points) on 4 vCPUs (Intel Xeon), summing to 25 s.", "Our DFT code, HSE06 single point (8 atoms, 32 k-points): 23 s on 16 vCPUs (Intel Xeon).", "Our DFT code, r²SCAN DFPT Γ-point phonons, permittivity and Born charges with their ground state (8 atoms, 54 k-points, 96-point k-mesh for the field's response in a reduced basis): 14 min on 4 vCPUs (Intel Xeon).", "pydefect, finite-size charge corrections, 13 runs: 2 to 3 s each on 4 vCPUs, summing to 29 s.", "Its runs, timed or not, include those on the perfect crystal, and the semilocal search for the defect's structures."]}}